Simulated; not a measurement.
{"series": "A molecule breaks one of a surface atom's bonds (the etchant: HF; the proton's relay: NH₃; the surface: α-cristobalite SiO₂(101) with 4.9 single silanols per nm²; the site: 1; the bond: to *O (a back bond); the atom's bonds to the solid: 3)", "what_changes": "the atom's end groups", "about": "These values are gathered from the members' own records, and the series may have further members that aren't given here. A pair of members is compared in the methods that have both. The methods disagree on it if two put it in opposite orders, each by more than any stated margin, and it's otherwise too close to tell if one is within that margin. Signs are counted likewise. A percentage is null where the mean size is within the margin. Agreement between methods doesn't show that they're right.", "quantities": [{"quantity": "the adsorption energy, in eV", "methods_and_checks": ["Plane-wave PAW DFT on slabs in the DFT code, with no zero-point terms. A learned potential proposed the structures, r²SCAN+rVV10 converged them, and any other method is a single point on those. Where 17 saddles from the same search were set against experiments, mostly for small molecules on silicon and metals, r²SCAN+rVV10's energy from the gas was off by 0.38 eV on average (70% of their mean size), and too low in 16. Against seven measured activation energies of eliminations from silanes, halodisilanes and germanes in the gas, r²SCAN+rVV10 with zero-point terms was off by 0.18 eV on average (8%), and missed our mark on the changes between like reactions (0.28 eV off, or about 100% of their mean size). On those molecules ωB97M-V (7%) and CCSD(T) (5%) met our marks. The highest step of one atom's removal didn't predict the measured activation energies of eight whole etches of Si and SiO₂, and missed our mark. Three of those, all by halogens or their atoms, had a stage for which no path to a stable product was found, and the other five were off by 0.8 eV on average (about 80%). RPBE has no dispersion term, so can put a state that dispersion binds, as it does a large adsorbed molecule, far too high. The methods' agreement is therefore also counted without it. A value “on a cluster” is a hybrid's on the slab, corrected to the named method on a cluster that is cut from it, and so isn't independent of that hybrid's."], "members": [{"member": "(OH)", "note": "Its own record lists a doubt. Its path starts with one bond already parted, for which no saddle was located. In its adsorbed complex a proton is shared or has passed to a base.", "r²SCAN+rVV10": -1.86, "CCSD(T) on a cluster": -1.47, "HSE06-D3(BJ)": -1.76, "rev-vdW-DF2": -1.81, "RPBE": -1.02, "ωB97M-V": -1.58}, {"member": "F", "note": "In its adsorbed complex a proton is shared or has passed to a base.", "r²SCAN+rVV10": -1.67, "CCSD(T) on a cluster": -1.36, "HSE06-D3(BJ)": -1.59, "rev-vdW-DF2": -1.62, "RPBE": -1.01, "ωB97M-V": -1.44}], "agreement": {"margin": 0.03, "all methods but CCSD(T) on a cluster and RPBE": {"on_each_member's_sign": {"agree": 2, "disagree": 0}, "on_each_pair's_order": {"agree": 1, "disagree": 0}}, "all methods": {"on_each_member's_sign": {"agree": 2, "disagree": 0}, "on_each_pair's_order": {"agree": 0, "disagree": 0, "too_close_to_tell": 1}}, "HSE06-D3(BJ) against r²SCAN+rVV10": {"on_each_member's_sign": {"agree": 2, "disagree": 0}, "on_each_pair's_order": {"agree": 1, "disagree": 0}, "mean_difference": 0.09, "mean_absolute_difference_as_percent_of_the_mean_size": 5.1, "mean_absolute_difference_in_changes_between_members_as_percent_of_their_mean_size": 10.5}, "rev-vdW-DF2 against r²SCAN+rVV10": {"on_each_member's_sign": {"agree": 2, "disagree": 0}, "on_each_pair's_order": {"agree": 1, "disagree": 0}, "mean_difference": 0.05, "mean_absolute_difference_as_percent_of_the_mean_size": 2.8, "mean_absolute_difference_in_changes_between_members_as_percent_of_their_mean_size": 0.0}, "ωB97M-V against r²SCAN+rVV10": {"on_each_member's_sign": {"agree": 2, "disagree": 0}, "on_each_pair's_order": {"agree": 1, "disagree": 0}, "mean_difference": 0.255, "mean_absolute_difference_as_percent_of_the_mean_size": 14.4, "mean_absolute_difference_in_changes_between_members_as_percent_of_their_mean_size": 26.3}, "CCSD(T) on a cluster against r²SCAN+rVV10": {"on_each_member's_sign": {"agree": 2, "disagree": 0}, "on_each_pair's_order": {"agree": 1, "disagree": 0}, "mean_difference": 0.35, "mean_absolute_difference_as_percent_of_the_mean_size": 19.8, "mean_absolute_difference_in_changes_between_members_as_percent_of_their_mean_size": 42.1}, "RPBE against r²SCAN+rVV10": {"on_each_member's_sign": {"agree": 2, "disagree": 0}, "on_each_pair's_order": {"agree": 0, "disagree": 0, "too_close_to_tell": 1}, "mean_difference": 0.75, "mean_absolute_difference_as_percent_of_the_mean_size": 42.5, "mean_absolute_difference_in_changes_between_members_as_percent_of_their_mean_size": 94.7}}}, {"quantity": "the reaction energy, in eV", "methods_and_checks": ["Plane-wave PAW DFT on slabs in the DFT code, with no zero-point terms. A learned potential proposed the structures, r²SCAN+rVV10 converged them, and any other method is a single point on those. Where 17 saddles from the same search were set against experiments, mostly for small molecules on silicon and metals, r²SCAN+rVV10's energy from the gas was off by 0.38 eV on average (70% of their mean size), and too low in 16. Against seven measured activation energies of eliminations from silanes, halodisilanes and germanes in the gas, r²SCAN+rVV10 with zero-point terms was off by 0.18 eV on average (8%), and missed our mark on the changes between like reactions (0.28 eV off, or about 100% of their mean size). On those molecules ωB97M-V (7%) and CCSD(T) (5%) met our marks. The highest step of one atom's removal didn't predict the measured activation energies of eight whole etches of Si and SiO₂, and missed our mark. Three of those, all by halogens or their atoms, had a stage for which no path to a stable product was found, and the other five were off by 0.8 eV on average (about 80%). RPBE has no dispersion term, so can put a state that dispersion binds, as it does a large adsorbed molecule, far too high. The methods' agreement is therefore also counted without it. A value “on a cluster” is a hybrid's on the slab, corrected to the named method on a cluster that is cut from it, and so isn't independent of that hybrid's."], "members": [{"member": "(OH)", "note": "Its own record lists a doubt. In its adsorbed complex a proton is shared or has passed to a base. It's to the lowest product found, which is at another bond or site than the path. The path's own is -0.08 eV in r²SCAN+rVV10.", "r²SCAN+rVV10": -0.53, "CCSD(T) on a cluster": -0.42, "HSE06-D3(BJ)": -0.38, "rev-vdW-DF2": -0.42, "RPBE": -0.14, "ωB97M-V": -0.46}, {"member": "F", "note": "In its adsorbed complex a proton is shared or has passed to a base. It's to the lowest product found, which is at another bond or site than the path. The path's own is +0.05 eV in r²SCAN+rVV10.", "r²SCAN+rVV10": -0.47, "CCSD(T) on a cluster": -0.36, "HSE06-D3(BJ)": -0.32, "rev-vdW-DF2": -0.36, "RPBE": -0.07, "ωB97M-V": -0.42}], "agreement": {"margin": 0.03, "all methods but CCSD(T) on a cluster and RPBE": {"on_each_member's_sign": {"agree": 2, "disagree": 0}, "on_each_pair's_order": {"agree": 1, "disagree": 0}}, "all methods": {"on_each_member's_sign": {"agree": 2, "disagree": 0}, "on_each_pair's_order": {"agree": 1, "disagree": 0}}, "HSE06-D3(BJ) against r²SCAN+rVV10": {"on_each_member's_sign": {"agree": 2, "disagree": 0}, "on_each_pair's_order": {"agree": 1, "disagree": 0}, "mean_difference": 0.15, "mean_absolute_difference_as_percent_of_the_mean_size": 30.0, "mean_absolute_difference_in_changes_between_members_as_percent_of_their_mean_size": 0.0}, "rev-vdW-DF2 against r²SCAN+rVV10": {"on_each_member's_sign": {"agree": 2, "disagree": 0}, "on_each_pair's_order": {"agree": 1, "disagree": 0}, "mean_difference": 0.11, "mean_absolute_difference_as_percent_of_the_mean_size": 22.0, "mean_absolute_difference_in_changes_between_members_as_percent_of_their_mean_size": 0.0}, "ωB97M-V against r²SCAN+rVV10": {"on_each_member's_sign": {"agree": 2, "disagree": 0}, "on_each_pair's_order": {"agree": 1, "disagree": 0}, "mean_difference": 0.06, "mean_absolute_difference_as_percent_of_the_mean_size": 12.0, "mean_absolute_difference_in_changes_between_members_as_percent_of_their_mean_size": 33.3}, "CCSD(T) on a cluster against r²SCAN+rVV10": {"on_each_member's_sign": {"agree": 2, "disagree": 0}, "on_each_pair's_order": {"agree": 1, "disagree": 0}, "mean_difference": 0.11, "mean_absolute_difference_as_percent_of_the_mean_size": 22.0, "mean_absolute_difference_in_changes_between_members_as_percent_of_their_mean_size": 0.0}, "RPBE against r²SCAN+rVV10": {"on_each_member's_sign": {"agree": 2, "disagree": 0}, "on_each_pair's_order": {"agree": 1, "disagree": 0}, "mean_difference": 0.395, "mean_absolute_difference_as_percent_of_the_mean_size": 79.0, "mean_absolute_difference_in_changes_between_members_as_percent_of_their_mean_size": 16.7}}}]}